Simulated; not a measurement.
{"title": "the first reaction of H• near the Si–Ge dimer bond of (*Ge)₂(*GeH)SiH, on Si₀.₅Ge₀.₅(100)-(2×1), with one H on each dimer atom, at site 4", "sort": "an etchant's first reaction at a bond", "process": "chemical etching, by neutral molecules or atoms in a vacuum, with no ions, light or solvent", "equation": "the surface + H(g) → H (on the site's own Si53), with the surface's Ge45–Si53 parted", "notation": "A star marks an atom that is bound to the rest of the solid, a dot a dangling bond, and (g) one molecule or atom in the gas.", "surface": "Si₀.₅Ge₀.₅(100)-(2×1), with one H on each dimer atom.", "molecules": ["H, hydrogen atom"], "method": {"slab": "The slab was cut from the bulk crystal, with 7 atomic layers and an H-capped back. The lowest 2 layers and their H are held. For this record DFT relaxed all but the 32 held atoms of the slab's 80 (Ge₂₈Si₂₈H₂₄), in a periodic cell of 11.07 by 11.07 Å at 90° (1.22 nm²) that is 25 Å high.", "dft": "Plane-wave PAW DFT, with a cutoff of 510 eV (around which the plane waves fade out), a 2×2 mesh of k-points shifted from Γ by 0.5 and 0.5 of a step, Gaussian smearing of 0.01 eV and a dipole correction. Each gas is one molecule in a box, at the same cutoff. Structures were converged on r²SCAN+rVV10's own forces, to 0.03 eV/Å unless a doubt says otherwise, by our optimiser, in which a learned potential only chooses the next point. Each energy is then a single point with a search for lower electronic states, magnetic ones included. The values in HSE06-D3(BJ), rev-vdW-DF2 and RPBE are such single points on r²SCAN+rVV10's structures, and not those methods' own minima or saddles. RPBE has no dispersion term, so can put a state that dispersion binds, as it does a large adsorbed molecule, far too high.", "search": "Paths were searched with the potential PET-MAD (PET-MAD-S 1.6, learned from r²SCAN without spin), with D3(BJ) added. From 2 choices of reacting atoms it relaxed 80 poses with the bonds half made, tried to climb from 7 of them to saddles, and drove the bonds from 10 other starts, and found 3 paths, repeats included. The choices were of these sorts: at the reacting atom; at its neighbour. One of the lowest paths was then tried in DFT. A lower path, or another reaction altogether, may exist. Any barrier between the gas and the path's start wasn't searched for in DFT. Beside those counts, a second search from 27 new starts, with another learned potential, offered DFT no further path. Paths that begin after some other reaction were refused.", "clusters": "A value “on a cluster” is the slab's in HSE06-D3(BJ), plus the named method's less HSE06-D3(BJ)'s on H17Ge4Si5, which is cut from each structure around the reacting atoms, with H on its 12 cut bonds. A gas is its own cluster. Those runs are the DFT code's, all-electron and scalar-relativistic, with the functionals in x2c-TZVPPall with added diffuse functions, and with no counterpoise correction. CCSD(T) is on restricted Hartree–Fock orbitals, with a frozen core and frozen natural orbitals, in x2c-TZVPPall, and MP2 adds the step to x2c-QZVPPall with diffuse functions, without extrapolating. Whatever the cluster leaves out, such as most of a molecule's binding by dispersion, stays the hybrid's. As a test of the cut, the change from r²SCAN+rVV10 to HSE06-D3(BJ) in the reaction energy differs by 0.00 eV between cluster and slab, or 0% of that value.", "zero_point_terms": "They are harmonic, from the vibrations of 7 atoms at and around the reacting bonds, with all the others held.", "warnings": "The optimiser's points go through the program's interface for dynamics, which can warn of a trajectory's energy whenever the search jumps to an unrelated structure. A real change of electronic state at a given structure shows against its single point, and is then listed as a doubt."}, "known_errors": ["For five abstractions of H from silanes and germane by H or Br atoms in the gas, whose measured activation energies are 0.03 to 0.22 eV, r²SCAN+rVV10 and HSE06-D3(BJ) gave no barrier, and CCSD(T) on r²SCAN+rVV10's paths was 67% too low, so all missed our mark. The highest step of one atom's removal didn't predict the measured activation energies of eight whole etches of Si and SiO₂, and missed our mark. Three of those, all by halogens or their atoms, had a stage for which no path to a stable product was found, and the other five were off by 0.8 eV on average (about 80%).", "In a random 44 steps with a whole barrier, a harder search from another seed moved that by a mean 0.04 eV (3%), and lowered no highest saddle by over 0.05 eV, but in two it found only a barrier 0.3 or 0.5 eV (5 or 48%) higher. Of eight with a partial or stray path, it lowered one by 1.05 eV (75% of those barriers' mean). Of 11 with no barrier, it gave a saddle in one. ", "Energies are electronic ones, extrapolated to no smearing, with no zero-point, thermal or entropy terms and no spin–orbit coupling. They hold for this slab and coverage, and the slab's size wasn't varied for this case.", "Only this bond was searched, so the etchant may react more easily at another. "], "doubts": ["Semilocal DFT spreads an unpaired electron too widely, which usually lowers a radical's barriers, and can remove them.", "The alloy is one random arrangement, with each layer half Ge and every dimer Si–Ge, whereas Ge gathers at a real face.", "Some of these results are doubtful; see the notes after them."], "reacting_bonds": {"mechanism_searched": "A search for the cleavage of just this bond found no path from the whole etchant and surface. So this one asked only for the radical's binding to either of its atoms, and the equation tells what followed. A further try then did find a path for that cleavage, which has a record of its own.", "how_the_search_began": "at the reacting atom", "bonds_to_form": ["Si53–H81"]}, "outcome": "No barrier was found along this path. DFT followed it downhill to the reacted state. It starts 0.07 eV below the reactants apart, with the gas's nearest atom 2.4 Å from one of the surface's.", "values": [{"quantity": "barrier from the path's start to its end", "definition": "No saddle was found, in r²SCAN+rVV10. The other methods didn't test that.", "eV": {"r²SCAN+rVV10": 0.0}}, {"quantity": "reaction energy", "definition": "The energy of the path's end less that of the reactants apart. It's negative where the step releases energy. The product is the minimum in which this path ends, and may not be the lowest.", "eV": {"r²SCAN+rVV10": -1.21, "CCSD(T) on a cluster": -1.12, "HSE06-D3(BJ)": -1.12, "rev-vdW-DF2": -1.35, "RPBE": -1.15, "ωB97M-V on a cluster": -1.23}, "agreement": "The slab's 3 methods with dispersion agree on the sign, and span 0.23 eV, or 19% of r²SCAN+rVV10's value. RPBE, without dispersion, has the same sign as r²SCAN+rVV10.", "zero_point_term_to_add_eV": {"r²SCAN+rVV10": 0.2}}], "notes": ["rev-vdW-DF2's values are less sure, since the program warned of the path's end (changed spin)."], "states": {"about": "All of these are r²SCAN+rVV10's, unless a key names another method. An atom's number is its place in the cell, and a bonded neighbour is any atom within about 1.3 times the sum of the covalent radii, which at a saddle can be a mere contact. Energies count from the surface before the step, with any arriving gas far away. Stiff vibrations are the harmonic ones above 1300 cm⁻¹, of the atoms around the reacting bonds alone. Bader's charges are left out where their basins were doubtful, and on a slab with covalent bonds between like atoms, where their signs can mislead. Löwdin's are on another scale, and are too positive by the electrons that their orbitals miss, as their mean shows. Atoms' moments are Hirshfeld's. A slab's gap and edges are those of the whole thin slab at its k-points, surface states and underside included, so they aren't the material's own. Those points omit Γ, so they can overstate even the slab's gap, and serve only to compare states. The dipole is the whole cell's, and is positive where its positive end is on top.", "in_order": [{"state": "the surface before the step", "is": "a minimum", "stiff_vibrations_per_cm": [2062, 2161], "bonded_neighbours_Å": {"Si53": "H77 1.49, Ge46 2.38, Ge45 2.39, Ge50 2.44"}, "loewdin_charges_e": {"Si53": 0.23, "mean of all atoms": 0.03}, "gap_eV": {"r²SCAN+rVV10": 1.68, "HSE06-D3(BJ)": 2.07}, "band_edges_from_the_vacuum_eV": {"r²SCAN+rVV10": {"highest_filled": -5.06, "lowest_empty": -3.38}, "HSE06-D3(BJ)": {"highest_filled": -5.27, "lowest_empty": -3.2}}, "dipole_e_Å": 0.01}, {"state": "the arriving gas", "is": "an atom of H", "bonded_neighbours_Å": {"H81": "none"}, "loewdin_charges_e": {"H81": 0.0, "mean of all atoms": 0.0}, "moments_muB": {"molecule": 1.0, "H81": 1.0}}, {"state": "the path's start", "is": "no minimum, but the point from which DFT's free relaxation began, as the potential's search placed it", "energy_eV": -0.07, "lengths_Å": {"Si53–H81": 3.32}}, {"state": "the path's end", "is": "a minimum", "energy_eV": -1.21, "lengths_Å": {"Si53–H81": 1.5}, "stiff_vibrations_per_cm": [2053, 2123, 2187], "bonded_neighbours_Å": {"Si53": "H77 1.49, H81 1.50, Ge50 2.42, Ge46 2.43", "H81": "Si53 1.50"}, "loewdin_charges_e": {"Si53": 0.31, "H81": -0.07, "mean of all atoms": 0.03}, "moments_muB": {"cell": 1.0, "Ge45": 0.46}, "gap_eV": {"r²SCAN+rVV10": 0.64, "HSE06-D3(BJ)": 0.97}, "dipole_e_Å": -0.02, "other_bonds_since_the_reactants": "Ge45–Si53 parted"}]}, "structures": {"about": "Positions in Å of the reacting groups and the atoms that hold them, with the vacuum along +z. The minima and saddles are r²SCAN+rVV10's. The slab is periodic in its plane, so two bonded atoms may be printed a cell apart.", "the path's start": "Ge45 9.63 4.23 13.85; Ge46 12.36 6.99 13.92; Ge50 8.80 7.78 15.12; Si53 10.52 6.05 15.12; H77 10.87 5.65 16.52; H81 11.01 7.45 18.09", "the path's end": "Ge45 9.64 4.18 13.76; Ge46 12.29 6.98 14.01; Ge50 8.70 7.94 15.18; Si53 10.66 6.64 15.77; H77 10.42 5.29 16.36; H81 11.24 7.46 16.89"}, "notes_on_the_results": {"doubts": ["By the path's end, Ge45–Si53 parted too. The search didn't ask for that, and the energies include it."]}, "run_times": ["search for the step's paths with the learned potential PET-MAD and D3(BJ), 2 runs (81 atoms): 434 to 499 s each on 16 vCPUs (AMD EPYC).", "starts for a second search with the learned potential PET-MAD and D3(BJ), 2 runs (81 atoms): 118 to 180 s each on 8 vCPUs (AMD EPYC).", "searches for saddles and their ends with a learned potential, and not DFT, 2 runs (81 atoms): 7 to 27 s each on one shared H100.", "r²SCAN+rVV10 relaxation, with the learned potential PET-MAD choosing the steps, 6 runs (80 to 81 atoms): 45 to 654 s each on 16 vCPUs (AMD EPYC, Intel Xeon).", "r²SCAN+rVV10 single point, with a search for lower electronic states, 10 runs (80 to 81 atoms): 102 to 516 s each on 16 vCPUs (AMD EPYC, Intel Xeon).", "r²SCAN+rVV10 relaxation of a molecule in the DFT code, with the learned potential PET-MAD choosing the steps (1 atoms): 36 s on 8 vCPUs (AMD EPYC).", "r²SCAN+rVV10 single point of a molecule in the DFT code, with a search for lower electronic states (1 atoms): 39 s on 8 vCPUs (AMD EPYC).", "r²SCAN+rVV10 search for saddles and their ends in the DFT code, with the learned potential PET-MAD choosing the steps, 2 runs (81 atoms): 936 to 2,079 s each on 16 vCPUs (AMD EPYC, Intel Xeon).", "search for the lowest product with the learned potential PET-MAD and D3(BJ) (81 atoms): 156 s on 16 vCPUs (AMD EPYC).", "rev-vdW-DF2 single point of a molecule in the DFT code, with a search for lower electronic states (1 atoms): 11 s on 8 vCPUs (AMD EPYC).", "RPBE single point of a molecule in the DFT code, with a search for lower electronic states (1 atoms): 8 s on 8 vCPUs (AMD EPYC).", "HSE06-D3(BJ) single point of a molecule in the DFT code, with a search for lower electronic states (1 atoms): 8 s on 8 vCPUs (AMD EPYC).", "rev-vdW-DF2 single point, with a search for lower electronic states, 4 runs (80 to 81 atoms): 64 to 220 s each on 16 vCPUs (AMD EPYC, AMD EPYC 9755).", "RPBE single point, with a search for lower electronic states, 4 runs (80 to 81 atoms): 57 to 181 s each on 16 vCPUs (AMD EPYC, AMD EPYC 9755).", "HSE06-D3(BJ) single point, with a search for lower electronic states (80 atoms): 19 s on one H200.", "HSE06-D3(BJ) single point, with a search for lower electronic states, 3 runs (81 atoms): 402 to 1,531 s each on 16 vCPUs (AMD EPYC, AMD EPYC 9755, Intel Xeon).", "r²SCAN+rVV10 force constants by finite differences in the DFT code, 5 runs (80 to 81 atoms): 298 to 2,201 s each on 16 vCPUs (AMD EPYC, AMD EPYC 9755).", "r²SCAN+rVV10 force constants by finite differences in the DFT code (1 atoms): 29 s on 8 vCPUs (AMD EPYC).", "single points of a molecule or a capped cluster in HSE06-D3(BJ), ωB97M-V, r²SCAN+rVV10, in a triple-zeta basis, in the DFT code, 5 runs (1 to 26 atoms): 4 to 232 s each on 8 vCPUs (AMD EPYC, AMD EPYC 9755, Intel Xeon).", "CCSD(T) of a molecule or a capped cluster in a triple-zeta basis, with MP2 in a quadruple-zeta one, in the DFT code, 2 runs (25 to 26 atoms): 359 to 1,653 s each on 32 vCPUs (AMD EPYC 9755, Intel Xeon).", "CCSD(T) of a molecule or a capped cluster in a triple-zeta basis, with MP2 in a quadruple-zeta one, in the DFT code (1 atoms): 3 s on 8 vCPUs (AMD EPYC).", "search for open lines to the bond with the learned potential PET-MAD and D3(BJ) (81 atoms): 161 s on 16 vCPUs (Intel Xeon).", "r²SCAN+rVV10 search for a direct attack in the DFT code, with the learned potential PET-MAD choosing the steps, 5 runs (81 atoms): 503 to 1,918 s each on 16 vCPUs (AMD EPYC, Intel Xeon).", "first guesses at the step's saddles with the learned potential PET-MAD and D3(BJ) (81 atoms): 157 s on 16 vCPUs (AMD EPYC).", "relaxations with a learned potential, and not DFT (81 atoms): 18 s on one shared H100.", "checks of the proposed structures with the learned potential PET-MAD and D3(BJ) (81 atoms): 23 s on 8 vCPUs (AMD EPYC).", "search for an intact product with the learned potential PET-MAD and D3(BJ) (81 atoms): 445 s on 16 vCPUs (AMD EPYC)."]}